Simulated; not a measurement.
{"formula": "Pd9Cu2Ag", "space_group": "P4/mmm", "property": "a calculation that gave no result", "of": {"calculation": "the spins' linear response", "settings": {"transition": "Curie", "functional": "r2SCAN"}}, "method": {"name": "the spins' linear response, for the crystal as relaxed in r²SCAN", "program": "dft"}, "caution": "The crystal's structure or ground state is in some doubt; see the notes after the results.", "structure": {"cell": {"a": 3.884, "c": 11.591}, "sites": [["Pd", "1a", 0, 0, 0], ["Pd", "2e", 0, 0.5, 0.5], ["Pd", "2g", 0, 0, 0.3378], ["Pd", "4i", 0, 0.5, 0.1753], ["Cu", "2h", 0.5, 0.5, 0.3372], ["Ag", "1c", 0.5, 0.5, 0]], "relaxed_in": "r²SCAN", "starting_structure": "a calculated one from the Alexandria database"}, "ground_state": {"method": "r²SCAN", "program": "dft", "energy_above_hull_meV_per_atom": 7, "magnetic_order": "ferromagnetic", "kind_of_order_is_decided_in_this_method": false}, "notes_on_the_results": {"notes": ["The calculation in r²SCAN gave no ordering temperature. In this calculation the moments die, so there is nothing to couple.", "The remaining notes are on the crystal's structure and ground state.", "DFT often gives a metal weak moments that the real one lacks, so this one's may not be real."]}, "run_times": {"this_calculation": ["r²SCAN single point (12 atoms, 100 k-points, spin-polarised, light settings): 25 s on 4 vCPUs (Intel Xeon)."]}}